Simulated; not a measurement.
{"formula": "Bi4Ti3O12", "space_group": "I4/mmm", "property": "relaxed structure and formation energy", "method": {"name": "r²SCAN", "program": "dft", "known_error": "On oxides and halides in our tests, it missed measured formation enthalpies by 0.07 eV per atom and volumes by 1% on average. Its competing phases and elements may have used any of our builds. Put on one zero, their energies agreed within 0.13 meV per atom in nine of ten, but about one magnetic run in fifty ended in another state."}, "notes": ["The values with spin–orbit coupling rest on a further run, with no atom moved. All the others leave it out. In our tests on four compounds of Pb, formation energies lay 0.12 eV per atom below measured enthalpies on average without the coupling, and 0.03 below with it.", "The hull is built from a list of measured and predicted phases of these elements, in the same method. Most of those were relaxed by a learned potential and then loosely by DFT, which in a few left the potential's cell as it was.", "In our tests the cohesive energies of 22 transition metals missed by 0.4 eV per atom on average, and a compound carries its elements' errors in proportion.", "Without spin–orbit coupling, which lowers free atoms of Tl, Pb, Bi and Po, the cohesive energy is too high.", "A label such as Bi1 counts that element's sites, in the structure's order.", "The formation energy is relative to rhombohedral Bi, ω-Ti (lower in r²SCAN than its usual form) and O₂ molecules.", "The gap in r²SCAN is typically 20 to 30% too narrow, by our tests.", "With spin–orbit coupling a gap in r²SCAN is usually too narrow, so it needn't be nearer the real one than the gap without."], "caution": "Some of these results are doubtful; see the notes after them.", "values": {"formation_energy_eV_per_atom": -2.232, "energy_above_hull_meV_per_atom": 58, "cohesive_energy_eV_per_atom": 5.25, "band_gap_eV": 1.98, "gap_is_direct": false, "least_direct_gap_eV": 2.74, "density_g_per_cm3": 8.18, "volume_Å3_per_atom": 12.52, "magnetic_order": "none", "formation_energy_with_spin_orbit_eV_per_atom": -2.127, "band_gap_with_spin_orbit_eV": 1.54, "least_direct_gap_with_spin_orbit_eV": 2.27, "dimensions_of_bonding": 3, "is_polar": false, "nearest_neighbours_Å": {"Ti–O": 1.78, "Bi–O": 2.29}, "neighbours": {"Bi1": "8 O (4 at 2.29 and 4 at 2.86 Å)", "Bi2": "12 O (4 at 2.49, 4 at 2.70 and 4 at 2.90 Å) [BiO₁₂ cuboctahedron]", "Ti1": "6 O (4 at 1.91 and 2 at 1.96 Å) [TiO₆ octahedron]", "Ti2": "6 O (1 at 1.78, 4 at 1.95 and 1 at 2.24 Å) [TiO₆ octahedron, uneven bonds, angles 78 to 102°]", "O1": "2 Ti at 1.91 Å (180° apart) and 4 Bi at 2.90 Å", "O2": "4 Bi at 2.29 Å", "O3": "2 Ti at 1.96 and 2.24 Å (180° apart) and 4 Bi at 2.70 Å", "O4": "1 Ti at 1.78 Å and 4 Bi at 2.86 Å", "O5": "2 Ti at 1.95 Å (156° apart) and 2 Bi at 2.49 Å"}, "shortest_distances_of_other_pairs_Å": {"Bi–Ti": 3.36, "Bi–Bi": 3.7, "Ti–Ti": 3.81}, "lowest_mixture_of_other_formulas": [{"formula": "Bi2Ti4O11", "space_group": "C2/c", "share_of_atoms": 0.622, "formation_energy_eV_per_atom": -2.752, "structure_is_from": "the Materials Project"}, {"formula": "Bi12TiO20", "space_group": "I23", "share_of_atoms": 0.378, "formation_energy_eV_per_atom": -1.485, "structure_is_from": "the Materials Project"}], "energy_above_that_mixture_meV_per_atom": 41}, "measured": ["Measured on Bi4Ti3O12 (phase not stated): band gap 2.9 eV.", "Measured on Bi4Ti3O12 (orthorhombic layered perovskite (Aurivillius), Aea2): band gap 3.33 eV (powder, UV-vis diffuse reflectance spectroscopy).", "Measured on Bi4Ti3O12 (phase not stated): band gap 3.1 eV.", "Measured: density 7.96 g/cm³ (tetragonal).", "Measured on Ti3Bi4O12 (Fmmm): volume 12.97 Å³/atom (diffraction)."], "structure": {"cell": {"a": 3.811, "c": 32.764}, "sites": [["Bi", "4e", 0, 0, 0.2886], ["Bi", "4e", 0, 0, 0.4332], ["Ti", "2a", 0, 0, 0], ["Ti", "4e", 0, 0, 0.128], ["O", "4c", 0, 0.5, 0], ["O", "4d", 0, 0.5, 0.25], ["O", "4e", 0, 0, 0.0598], ["O", "4e", 0, 0, 0.1822], ["O", "8g", 0, 0.5, 0.1156]], "relaxed_in": "r²SCAN", "before_relaxation": {"source": "a calculated one from the Materials Project", "space_group": "I4/mmm", "cell": {"a": 3.838, "c": 33.242}, "sites": [["Bi", "4e", 0, 0, 0.2887], ["Bi", "4e", 0, 0, 0.4334], ["Ti", "2a", 0, 0, 0], ["Ti", "4e", 0, 0, 0.1278], ["O", "4c", 0, 0.5, 0], ["O", "4d", 0, 0.5, 0.25], ["O", "4e", 0, 0, 0.0596], ["O", "4e", 0, 0, 0.1818], ["O", "8g", 0, 0.5, 0.1154]]}}, "notes_on_the_results": {"notes": ["A learned potential took the relaxation's first steps, and DFT finished it. Its relaxation looked for no distortion of lower symmetry, except any that an order of spins or orbitals brings. A separate calculation of its harmonic phonons, in the same method, gave an imaginary mode. That may mean that the crystal would distort at 0 K. These values are for the structure as given.", "Through its 8 O, Bi1 shares faces with 4 Bi, edges with 4 Bi, and corners with 4 Bi and 4 Ti. Through its 12 O, Bi2 shares faces with 5 Bi and 8 Ti, and corners with 8 Bi. Through its 6 O, Ti1 shares faces with 8 Bi, and corners with 6 Ti (Ti–O–Ti 180°). Through its 6 O, Ti2 shares faces with 4 Bi, and corners with 4 Bi and 5 Ti (Ti–O–Ti 156 to 180°).", "The crystal lies 58 meV per atom above another structure of this formula, one from the Materials Project in space group Pc. That structure has a formation energy of −2.290 eV per atom and 12.9 Å³ per atom, and is listed with 38 atoms in its primitive cell. On its own mesh of k-points, that structure's gap is 2.8 eV in r²SCAN. The Materials Project or the COD lists a sample in that space group.", "No moments survive from a start with parallel spins.", "The band gap is indirect, from the zone-boundary point k = (0.5, 0.5, 0) to Γ. The least direct gap lies at the zone-boundary point k = (0, 0, 1). Here k is in the reciprocal axes of the conventional cell."]}, "run_times": {"relaxation_and_ground_state": ["r²SCAN single point, 2 runs (19 atoms): 6 s (25 k-points) and 12 s (49 k-points, spin-polarised) on 4 vCPUs (AMD EPYC).", "r²SCAN relaxation (19 atoms, 49 k-points, 8 steps): 18 s on 4 vCPUs (AMD EPYC).", "r²SCAN relaxation (19 atoms, 200 k-points, 2 steps): 7 s on 16 vCPUs (AMD EPYC).", "r²SCAN single point with band energies, 2 runs (19 atoms, 49 k-points): 9 s (bands at 18 k-points) and 14 s (bands at 44 k-points) on 4 vCPUs (AMD EPYC).", "r²SCAN+SOC single point with band energies, 2 runs (19 atoms, 25 k-points): 9 s (bands at 9 k-points) and 9 s (with a search for the band edges over many further k-points) on 16 vCPUs (AMD EPYC).", "Together these used 11 vCPU-minutes."]}}